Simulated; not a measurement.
{"formula": "MgO", "space_group": "Fm-3m", "property": "a dopant's or impurity's charge states, levels and formation energy", "of": {"defect": "Rh on Mg's site"}, "series": ["Guests on Mg's site in MgO (Fm-3m)", "Rh on Mg's site in different crystals"], "results": {"r²SCAN": {"method": {"name": "r²SCAN supercell at one k-point, searched from several starting structures in PBEsol, corrected for its size, and set against HSE06's band edges, with the energies of the states that are stable or nearly so from a larger supercell of 160 atoms", "program": "VASP 6.6.1 for the supercells and the alignment of the band edges, and our DFT code for the host's permittivities, gap in HSE06 and competing phases, with our own scripts for the search, the relaxations and the size correction", "known_error": "As it's run here, against 33 measured levels of 4d and 5d metals on a site (21 in Si or Ge), this method was 0.18 eV off on average, or 14% of the gap (35% at worst), and mostly too high, where guessing mid-gap is 26% off. Any that it didn't find in the gap (5) count as at its edge. That passed our mark. The tests of the method as it's run here weren't blind: the calculation, and our rules for which values count, were refined after results on those cases had been seen, though nothing was fitted to them. Formation energies were checked only for 8 interstitial 3d metals in Si, and were 0.43 eV (16%) from measured ones on average, and mostly too low.", "formation_energies": "They are VASP's, all lowered by 0.12 eV, which is our DFT code's difference from it on single points at a charge of +1, each with its own elements. That is because VASP's PAW files here are lighter."}, "values": {"host_band_gap_in_HSE06_eV": 6.54, "stable_charges": [3, 2, 1, 0, -1], "transition_levels": [{"charges": "+3/+2", "above_valence_band_eV": 0.1, "below_conduction_band_eV": 6.44}, {"charges": "+2/+1", "above_valence_band_eV": 0.92, "below_conduction_band_eV": 5.62}, {"charges": "+1/0", "above_valence_band_eV": 3.86, "below_conduction_band_eV": 2.68}, {"charges": "0/-1", "above_valence_band_eV": 4.56, "below_conduction_band_eV": 1.98}], "formation_energy_with_fermi_level_at_valence_band_top_eV": {"+3": -3.41, "+2": -3.31, "+1": -2.4, "0": 1.46, "-1": 6.02, "-2": 13.28}, "formation_energy_with_fermi_level_in_mid_gap_eV": 0.87, "growth_for_these_energies": {"favours_the_defect": "most", "chemical_potentials_from_elements_at_0_K_eV": {"Rh": 0.0, "Mg": -4.43}, "in_equilibrium_with": ["elemental Rh", "solid MgRh₂O₄ from the Materials Project"]}, "unpaired_electrons": {"+3": 2, "+2": 1, "+1": 0, "0": 1, "-1": 2}, "capture_of_a_carrier": {"charge_before": 0, "captures": "hole", "zero_phonon_line_eV": 3.86, "relaxation_energy_eV": 1.5, "mean_phonon_energy_meV": 68, "huang_rhys_factor": 22.0, "classical_barrier_to_nonradiative_capture_eV": 0.92, "emission_peak_if_radiative_eV": 2.36, "emission_width_at_300_K_eV": 0.81}}, "bader_charges": {"method": "Bader's partition of r²SCAN's density in our DFT code, on VASP's structures and spins, in units of e. They are usually much smaller than formal charges.", "by_the_cell's_charge": {"+3": {"guest": 1.74, "atom_that_it_replaces": 1.74, "nearest_neighbours": [{"element": "O", "count": 6, "mean_charge": -1.38, "in_the_perfect_crystal": -1.74}]}, "+2": {"guest": 1.54, "atom_that_it_replaces": 1.74, "nearest_neighbours": [{"element": "O", "count": 6, "mean_charge": -1.45, "in_the_perfect_crystal": -1.74}]}, "+1": {"guest": 1.22, "atom_that_it_replaces": 1.74, "nearest_neighbours": [{"element": "O", "count": 6, "mean_charge": -1.53, "in_the_perfect_crystal": -1.74}]}, "0": {"guest": 0.85, "atom_that_it_replaces": 1.74, "nearest_neighbours": [{"element": "O", "count": 6, "mean_charge": -1.6, "in_the_perfect_crystal": -1.74}]}, "−1": {"guest": 0.41, "atom_that_it_replaces": 1.74, "nearest_neighbours": [{"element": "O", "count": 6, "mean_charge": -1.67, "in_the_perfect_crystal": -1.74}]}}}, "second_code": {"method": "Our DFT code repeated the stable states in r²SCAN as single points on VASP's structures and spins, with its own PAW files and its own energies of the elements. It then searched each for a lower electronic state, with the spin free and the atoms held. The structures, the band edges, any change in a larger supercell and any hydrogen-like estimate are taken from the first calculation, so those aren't checked.", "levels_above_valence_band": {"(+3/+2)": {"VASP_eV": 0.1, "dft_eV": 0.11, "difference_as_percent_of_the_gap": 0.2}, "(+2/+1)": {"VASP_eV": 0.92, "dft_eV": 0.98, "difference_as_percent_of_the_gap": 0.9}, "(+1/0)": {"VASP_eV": 3.86, "dft_eV": 3.86, "difference_as_percent_of_the_gap": 0.1}, "(0/−1)": {"VASP_eV": 4.56, "dft_eV": 4.53, "difference_as_percent_of_the_gap": -0.4}}, "formation_energy_from_the_elements_in_mid_gap": {"VASP_eV": 5.42, "dft_eV": 5.3, "difference_as_percent": -2.2}, "search_by_charge": {"+3": "It found no state more than 0.05 eV lower.", "+2": "It found no state more than 0.05 eV lower.", "+1": "It found no state more than 0.05 eV lower.", "0": "It found no state more than 0.05 eV lower.", "−1": "It found no state more than 0.05 eV lower."}}, "g0w0": {"method": "Our DFT code ran G₀W₀ from r²SCAN, without spin–orbit coupling, on the host's own cell, with a k-mesh of 5×5×5, and on the defect's closed shells, with the supercell's 78 sites and one k-point. A closed shell's quasiparticle gives the level with the atoms held, and our own code corrects that for the cell's size, taking its charge as a point. VASP's energy of the relaxation that follows is added where an electron leaves, and subtracted where one arrives. A level that takes several electrons at once is the mean of its steps. These levels weren't converged in the cell's size or checked against measurements, and a d or f level can depend strongly on the functional from which G₀W₀ starts.", "host's_gap_eV": 8.15, "levels": {"(+2/+1)": {"r²SCAN's_level_as_percent_of_HSE06's_gap": 14, "doubt": "Our DFT code warned of this quasiparticle, or it mixes several of r²SCAN's orbitals.", "G₀W₀'s_level_above_its_valence_band_eV": 1.41, "as_percent_of_its_gap": 17, "steps": [{"from_charge": 1, "to_charge": 2, "G₀W₀'s_level_with_the_atoms_held_eV": 0.54, "r²SCAN's_relaxation_energy_eV": 0.79, "change_in_a_larger_supercell_eV": 0.08}]}, "(+1/0)": {"r²SCAN's_level_as_percent_of_HSE06's_gap": 59, "G₀W₀'s_level_above_its_valence_band_eV": 4.35, "as_percent_of_its_gap": 53, "steps": [{"from_charge": 1, "to_charge": 0, "G₀W₀'s_level_with_the_atoms_held_eV": 5.81, "r²SCAN's_relaxation_energy_eV": 1.45}]}}}}, "HSE06": {"method": {"name": "HSE06 supercell at one k-point, with the atoms relaxed from where r²SCAN left them after a search in PBEsol, and corrected for its size, with r²SCAN's changes of energy in a larger supercell of 160 atoms", "program": "Our DFT code, after the semilocal runs in VASP 6.6.1, with our own scripts for the search, the relaxations and the size correction", "known_error": "As it's run here, against 33 measured levels of 4d and 5d metals on a site (21 in Si or Ge), this method was 0.12 eV off on average, or 10% of the gap (32% at worst), and mostly too high, where guessing mid-gap is 26% off. Any that it didn't find in the gap (6) count as at its edge. That passed our mark. The tests of the method as it's run here weren't blind: the calculation, and our rules for which values count, were refined after results on those cases had been seen, though nothing was fitted to them."}, "values": {"host_band_gap_eV": 6.54, "stable_charges": [2, 1, 0, -1], "transition_levels": [{"charges": "+2/+1", "above_valence_band_eV": 0.66, "below_conduction_band_eV": 5.88}, {"charges": "+1/0", "above_valence_band_eV": 3.71, "below_conduction_band_eV": 2.83}, {"charges": "0/-1", "above_valence_band_eV": 4.46, "below_conduction_band_eV": 2.08}], "capture_of_a_carrier": {"charge_before": 0, "captures": "hole", "zero_phonon_line_eV": 3.71, "relaxation_energy_eV": 1.54, "mean_phonon_energy_meV": 69, "huang_rhys_factor": 22.3, "classical_barrier_to_nonradiative_capture_eV": 0.76, "emission_peak_if_radiative_eV": 2.16, "emission_width_at_300_K_eV": 0.82}}}, "DD-RSH-CAM": {"method": {"name": "DD-RSH-CAM supercell at one k-point, with the atoms relaxed from where r²SCAN left them after a search in PBEsol, and corrected for its size, with r²SCAN's changes of energy in a larger supercell of 160 atoms", "program": "Our DFT code, after the semilocal runs in VASP 6.6.1, with our own scripts for the search, the relaxations and the size correction", "known_error": "As it's run here, against 31 measured levels of 4d and 5d metals on a site (21 in Si or Ge), this method was 0.17 eV off on average, or 13% of the gap (32% at worst), and mostly too high, where guessing mid-gap is 25% off. Any that it didn't find in the gap (6) count as at its edge. That passed our mark. It gave no value for 2 more. The tests of the method as it's run here weren't blind: the calculation, and our rules for which values count, were refined after results on those cases had been seen, though nothing was fitted to them."}, "values": {"host_band_gap_eV": 8.53, "stable_charges": [3, 2, 1, 0, -1], "transition_levels": [{"charges": "+3/+2", "above_valence_band_eV": 0.49, "below_conduction_band_eV": 8.04}, {"charges": "+2/+1", "above_valence_band_eV": 1.71, "below_conduction_band_eV": 6.82}, {"charges": "+1/0", "above_valence_band_eV": 4.8, "below_conduction_band_eV": 3.72}, {"charges": "0/-1", "above_valence_band_eV": 5.57, "below_conduction_band_eV": 2.96}], "capture_of_a_carrier": {"charge_before": 0, "captures": "hole", "zero_phonon_line_eV": 4.8, "relaxation_energy_eV": 1.71, "mean_phonon_energy_meV": 71, "huang_rhys_factor": 24.2, "classical_barrier_to_nonradiative_capture_eV": 1.4, "emission_peak_if_radiative_eV": 3.09, "emission_width_at_300_K_eV": 0.87}}}}, "agreement": "The functionals r²SCAN, HSE06 and DD-RSH-CAM agree that this defect can turn positive (a donor level) or negative (an acceptor level), but not on its charges: in r²SCAN and DD-RSH-CAM it is stable at a charge of +3, +2, +1, 0 and −1; in HSE06 at +2, +1, 0 and −1. A level counts here however deep it is, and needn't dope the crystal. Of the levels that can be compared, (+2/+1) differs most: r²SCAN, HSE06 and DD-RSH-CAM put it 14%, 10% and 20% of the way up their gaps, and differ by 10% of the gap. These results aren't independent: the hybrids start from r²SCAN's structures and spins, or from each other's, and try no other charge, and r²SCAN takes HSE06's band edges.", "formation_energy_from_the_elements_in_mid_gap": {"about": "The guest comes from its element at 0 K, and any atom that it replaces returns to its own, so no compound limits their chemical potentials. The Fermi level is in the middle of HSE06's gap, and each method has its own lowest charge there. The elements have r²SCAN's structures and magnetic orders in each method, but for weak moments and moves worth under 0.05 eV, and any change that r²SCAN found in a larger supercell is added in each. Unless it's noted otherwise, the r²SCAN and rev-vdW-DF2 values are VASP's, shifted by our DFT code's difference from it on single points in r²SCAN. The HSE06 value comes from the same code and supercells as its levels, with no dispersion forces. The rev-vdW-DF2 value comes from single points in VASP on r²SCAN's structures and spins, at each charge within 0.5 eV of the lowest in r²SCAN. HSE06's and rev-vdW-DF2's formation energies haven't been checked against measurements. HSE06's value rests on elemental Rh, and a hybrid is poorly suited to a metal with partly filled d bands.", "r²SCAN": {"program": "VASP, shifted towards our DFT code", "charge": 1, "energy_eV": 5.3}, "HSE06": {"program": "our DFT code", "charge": 1, "energy_eV": 4.75, "by_charge_with_fermi_level_at_valence_band_top_eV": {"+2": 0.82, "+1": 1.48, "0": 5.19, "−1": 9.65}}, "rev-vdW-DF2": {"program": "VASP, shifted towards our DFT code", "charge": 1, "energy_eV": 5.39}, "agreement": {"on_the_sign": "they agree", "spread_eV": 0.64, "spread_as_percent_of_the_mean_size": 12}}, "explaining_quantities": {"about": "These are for the first supercell, and the charges that came out stable, except those whose energy is only an estimate. Each functional relaxes from the last one's structure, and stops once it's predicted to gain under 8 meV more (16 in r²SCAN, after its first step), so distances may be a few hundredths of an Å off its own minimum, or still the last one's. One k-point can split bonds that should be equal, by as much as 6% for a soft centre in a narrow gap, and so a splitting of that size doesn't show a real distortion. A guest's move off its site may be false too. Orbitals are Kohn–Sham ones at the supercell's one k-point, which misses the band edges, and count from that functional's own valence-band top with no correction for the cell's charge, so they aren't transition levels. The nearest atoms needn't all be bonded.", "host_band_edges_on_r²SCAN's_structure_with_the_mean_potentials_aligned": {"r²SCAN": {"valence_band_top_eV": 0.0, "conduction_band_bottom_eV": 5.66}, "HSE06": {"valence_band_top_eV": -0.84, "conduction_band_bottom_eV": 5.7}}, "host_static_permittivity_in_r²SCAN_principal_values": [9.8, 9.8, 9.8], "r²SCAN": {"moments_and_shares": "within VASP's atomic spheres", "nearest_atoms_of_the_replaced_atom_Å": {"O": [2.1, 2.1, 2.1, 2.1, 2.1, 2.1]}, "by_charge": {"+3": {"nearest_atoms_Å": {"O": [1.98, 1.98, 1.99, 2.0, 2.02, 2.02]}, "guest_off_its_site_Å": 0.01, "largest_move_of_a_host_atom_Å": 0.13, "the_cell's_moment_μB": 2, "moment_on_the_guest_μB": 1.1, "highest_filled_orbital": {"eV": -0.24, "percent_on_the_guest": 48}, "lowest_empty_orbital": {"eV": 0.06, "percent_on_the_guest": 55}}, "+2": {"nearest_atoms_Å": {"O": [2.01, 2.01, 2.01, 2.02, 2.07, 2.07]}, "guest_off_its_site_Å": 0.01, "largest_move_of_a_host_atom_Å": 0.09, "the_cell's_moment_μB": 1, "moment_on_the_guest_μB": 0.68, "highest_filled_orbital": {"eV": 0.09, "percent_on_the_guest": 56}, "lowest_empty_orbital": {"eV": 0.53, "percent_on_the_guest": 67}}, "+1": {"nearest_atoms_Å": {"O": [2.09, 2.09, 2.09, 2.1, 2.1, 2.1]}, "guest_off_its_site_Å": 0.01, "largest_move_of_a_host_atom_Å": 0.04, "the_cell's_moment_μB": 0, "highest_filled_orbital": {"eV": 0.68, "percent_on_the_guest": 70}, "lowest_empty_orbital": {"eV": 3.57, "percent_on_the_guest": 67}}, "0": {"nearest_atoms_Å": {"O": [2.14, 2.14, 2.14, 2.15, 2.29, 2.3]}, "guest_off_its_site_Å": 0.0, "largest_move_of_a_host_atom_Å": 0.19, "the_cell's_moment_μB": 1, "moment_on_the_guest_μB": 0.81, "highest_filled_orbital": {"eV": 2.85, "percent_on_the_guest": 68}, "lowest_empty_orbital": {"eV": 3.74, "percent_on_the_guest": 70}}, "-1": {"nearest_atoms_Å": {"O": [2.29, 2.29, 2.29, 2.29, 2.29, 2.29]}, "guest_off_its_site_Å": 0.0, "largest_move_of_a_host_atom_Å": 0.19, "the_cell's_moment_μB": 2, "moment_on_the_guest_μB": 1.67, "highest_filled_orbital": {"eV": 3.32, "percent_on_the_guest": 72}, "lowest_empty_orbital": {"eV": 5.89, "percent_on_the_guest": 84}}}}, "HSE06": {"moments_and_shares": "Hirshfeld's and Voronoi's, in our DFT code", "nearest_atoms_of_the_replaced_atom_Å": {"O": [2.1, 2.1, 2.1, 2.1, 2.1, 2.1]}, "by_charge": {"+2": {"nearest_atoms_Å": {"O": [1.98, 1.99, 1.99, 1.99, 2.04, 2.05]}, "guest_off_its_site_Å": 0.01, "largest_move_of_a_host_atom_Å": 0.11, "the_cell's_moment_μB": 1, "moment_on_the_guest_μB": 0.71, "highest_filled_orbital": {"eV": -0.08, "percent_on_the_guest": 37}, "lowest_empty_orbital": {"eV": 1.91, "percent_on_the_guest": 63}}, "+1": {"nearest_atoms_Å": {"O": [2.06, 2.07, 2.07, 2.07, 2.07, 2.08]}, "guest_off_its_site_Å": 0.01, "largest_move_of_a_host_atom_Å": 0.04, "the_cell's_moment_μB": 0, "highest_filled_orbital": {"eV": 0.54, "percent_on_the_guest": 56}, "lowest_empty_orbital": {"eV": 5.23, "percent_on_the_guest": 59}}, "0": {"nearest_atoms_Å": {"O": [2.12, 2.12, 2.12, 2.12, 2.28, 2.28]}, "guest_off_its_site_Å": 0.0, "largest_move_of_a_host_atom_Å": 0.18, "the_cell's_moment_μB": 1, "moment_on_the_guest_μB": 0.76, "highest_filled_orbital": {"eV": 2.74, "percent_on_the_guest": 56}, "lowest_empty_orbital": {"eV": 5.48, "percent_on_the_guest": 63}}, "-1": {"nearest_atoms_Å": {"O": [2.28, 2.28, 2.28, 2.28, 2.28, 2.28]}, "guest_off_its_site_Å": 0.0, "largest_move_of_a_host_atom_Å": 0.18, "the_cell's_moment_μB": 2, "moment_on_the_guest_μB": 1.6, "highest_filled_orbital": {"eV": 3.23, "percent_on_the_guest": 63}, "lowest_empty_orbital": {"eV": 7.22, "percent_on_the_guest": 3}}}}, "DD-RSH-CAM": {"moments_and_shares": "Hirshfeld's and Voronoi's, in our DFT code", "nearest_atoms_of_the_replaced_atom_Å": {"O": [2.1, 2.1, 2.1, 2.1, 2.1, 2.1]}, "by_charge": {"+3": {"nearest_atoms_Å": {"O": [1.88, 1.88, 1.96, 1.96, 1.96, 1.97]}, "guest_off_its_site_Å": 0.0, "largest_move_of_a_host_atom_Å": 0.23, "the_cell's_moment_μB": 2, "moment_on_the_guest_μB": 1.42, "highest_filled_orbital": {"eV": -0.38, "percent_on_the_guest": 0}, "lowest_empty_orbital": {"eV": 3.5, "percent_on_the_guest": 61}}, "+2": {"nearest_atoms_Å": {"O": [1.97, 1.97, 1.97, 1.97, 2.03, 2.03]}, "guest_off_its_site_Å": 0.01, "largest_move_of_a_host_atom_Å": 0.13, "the_cell's_moment_μB": 1, "moment_on_the_guest_μB": 0.8, "highest_filled_orbital": {"eV": -0.27, "percent_on_the_guest": 13}, "lowest_empty_orbital": {"eV": 4.53, "percent_on_the_guest": 68}}, "+1": {"nearest_atoms_Å": {"O": [2.06, 2.06, 2.06, 2.06, 2.06, 2.06]}, "guest_off_its_site_Å": 0.0, "largest_move_of_a_host_atom_Å": 0.05, "the_cell's_moment_μB": 0, "highest_filled_orbital": {"eV": 0.2, "percent_on_the_guest": 46}, "lowest_empty_orbital": {"eV": 7.87, "percent_on_the_guest": 60}}, "0": {"nearest_atoms_Å": {"O": [2.11, 2.11, 2.12, 2.12, 2.28, 2.28]}, "guest_off_its_site_Å": 0.0, "largest_move_of_a_host_atom_Å": 0.18, "the_cell's_moment_μB": 1, "moment_on_the_guest_μB": 0.8, "highest_filled_orbital": {"eV": 2.42, "percent_on_the_guest": 51}, "lowest_empty_orbital": {"eV": 8.13, "percent_on_the_guest": 65}}, "-1": {"nearest_atoms_Å": {"O": [2.28, 2.28, 2.28, 2.28, 2.28, 2.28]}, "guest_off_its_site_Å": 0.0, "largest_move_of_a_host_atom_Å": 0.18, "the_cell's_moment_μB": 2, "moment_on_the_guest_μB": 1.66, "highest_filled_orbital": {"eV": 2.89, "percent_on_the_guest": 58}, "lowest_empty_orbital": {"eV": 9.27, "percent_on_the_guest": 3}}}}}, "structure": {"host": {"relaxed_in": "r²SCAN", "relaxed_by": "our DFT code", "cell": {"a": 4.204}, "sites": [["Mg", "4a", 0, 0, 0], ["O", "4b", 0.5, 0.5, 0.5]], "starting_structure": "a measured one from the Crystallography Open Database"}, "defect_in_r²SCAN": {"supercell_vectors_Å": [[-6.306, 4.204, 6.306], [-6.306, -6.306, 4.204], [6.306, 4.204, 6.306]], "the_16_nearest_atoms_from_the_guest_by_charge_Å": {"+3": [["O", 0.0, -1.98, -0.02], ["O", 0.0, 1.98, 0.01], ["O", 0.0, 0.01, 1.99], ["O", 0.0, -0.01, -2.0], ["O", 2.02, 0.01, -0.01], ["O", -2.02, 0.0, -0.01], ["Mg", 0.0, -2.15, 2.14], ["Mg", 2.16, 0.0, 2.14], ["Mg", -2.16, 0.0, 2.14], ["Mg", 2.16, -2.15, 0.0], ["Mg", 0.0, 2.15, 2.16], ["Mg", -0.01, 2.16, -2.15], ["Mg", -2.16, 2.15, -0.01], ["Mg", -2.16, -2.15, 0.0], ["Mg", 2.16, 2.15, -0.01], ["Mg", -2.16, 0.01, -2.16]], "+2": [["O", 0.0, 0.0, -2.01], ["O", 0.0, 2.01, 0.01], ["O", 0.0, -2.01, 0.01], ["O", 0.0, 0.0, 2.02], ["O", -2.07, 0.0, 0.01], ["O", 2.07, 0.0, 0.01], ["Mg", -2.14, 0.0, -2.12], ["Mg", 2.15, 0.0, -2.12], ["Mg", -2.14, 2.12, 0.0], ["Mg", 2.14, 2.12, 0.0], ["Mg", -2.14, -2.12, 0.01], ["Mg", 2.15, -2.13, 0.01], ["Mg", -2.14, 0.0, 2.13], ["Mg", 0.0, 2.14, -2.13], ["Mg", 2.15, 0.0, 2.13], ["Mg", 0.0, -2.14, -2.14]], "+1": [["O", 0.0, 0.0, -2.09], ["O", 0.0, 2.09, 0.01], ["O", -2.09, 0.0, 0.01], ["O", 2.1, 0.0, 0.01], ["O", 0.0, -2.1, 0.01], ["O", 0.0, 0.0, 2.1], ["Mg", 0.0, 2.12, -2.11], ["Mg", 0.0, -2.12, -2.11], ["Mg", -2.12, 0.0, -2.11], ["Mg", 2.12, 0.0, -2.11], ["Mg", -2.12, 2.12, 0.01], ["Mg", 2.12, 2.12, 0.01], ["Mg", -2.12, -2.12, 0.01], ["Mg", 2.12, -2.12, 0.01], ["Mg", 0.0, 2.11, 2.13], ["Mg", -2.12, 0.0, 2.13]], "0": [["O", -2.14, 0.0, 0.0], ["O", 2.14, 0.0, 0.0], ["O", 0.0, 0.0, 2.14], ["O", 0.0, 0.0, -2.15], ["O", 0.0, -2.29, 0.0], ["O", 0.0, 2.3, 0.0], ["Mg", 0.0, -2.12, 2.08], ["Mg", 0.0, -2.12, -2.09], ["Mg", -2.1, 0.0, -2.1], ["Mg", 2.1, 0.0, -2.1], ["Mg", 2.08, -2.12, 0.0], ["Mg", 0.0, 2.13, -2.08], ["Mg", 2.1, 0.0, 2.11], ["Mg", -2.08, -2.12, 0.0], ["Mg", -2.1, 0.0, 2.11], ["Mg", 0.0, 2.12, 2.09]], "-1": [["O", 0.0, 0.0, -2.29], ["O", 0.0, 2.29, 0.0], ["O", 0.0, -2.29, 0.0], ["O", 0.0, 0.0, 2.29], ["O", -2.29, 0.0, 0.0], ["O", 2.29, 0.0, 0.0], ["Mg", 0.0, -2.08, -2.08], ["Mg", 0.0, 2.08, -2.08], ["Mg", 0.0, -2.08, 2.08], ["Mg", 0.0, 2.08, 2.08], ["Mg", 2.09, 0.0, -2.09], ["Mg", 2.09, 2.09, 0.0], ["Mg", 2.09, -2.09, 0.0], ["Mg", -2.09, 0.0, -2.08], ["Mg", 2.09, 0.0, 2.09], ["Mg", -2.09, -2.09, 0.0]]}}}, "notes": {"on all the methods": ["Charges from +3 to −3 were calculated, in a supercell of 78 atoms whose images lie 9.9 Å apart. There, at one mean-value k-point, away from Γ, VASP relaxed 46 defect structures with PBEsol, and then, with r²SCAN, the best at each charge that the defect held. A relaxation stops, often at its first step in the second functional, once it is predicted to gain under 4 meV more in the first or 8 meV in the second (16 after its first step), and that gain is counted. One that runs out of steps may have up to 50 meV left. The size correction (after Kumagai and Oba) uses a static permittivity of 9.8. Of the structures in PBEsol, 20 began from random distortions, at charges of +3, +2, +1, 0 and −1. Where PBEsol left other forms near the best there, the lowest few were relaxed in r²SCAN too. Last, two in PBEsol began from the best structure of a nearby charge. That stage found no clearly lower state that is counted.", "Only the nearest neighbours are listed, so longer bonds may be left out.", "Every value leaves out spin–orbit coupling, which in r²SCAN hardly changes the host's gap.", "The host was relaxed with its symmetry kept. On a coarser k-mesh that both codes took, VASP's gap with the supercell's PAW files differs from our DFT code's in HSE06 by −0.033 eV (−0.5%), and in DD-RSH-CAM by −0.105 eV (−1.2%). The conduction-band bottom is set by our DFT code's gap, so depths below it from VASP's cells would change by as much against VASP's own.", "DD-RSH-CAM's share of exact exchange comes from the electronic permittivity in r²SCAN, and wasn't made self-consistent. Fitted to the screening in the random-phase approximation on r²SCAN's bands, its inverse range is 1.47 Å⁻¹.", "The search can still miss a lower structure. In 91 settled defects of a random sample, twelve further random starting structures at each charge that they held lowered the least energy at some Fermi level by over 0.1 eV in 11, in r²SCAN's first supercell. The median of those falls was 0.4 eV (17% of the gap), and the largest 1.9 eV. Counting unstable charges too, 27 of 424 states fell by over 0.1 eV. This record's values include no such further random structures.", "To scale any error here, 0.1 eV is 1.5% of this crystal's gap in HSE06. The tests and other runs of ours that the methods' notes cite mostly used earlier builds of the programs."], "on r²SCAN": ["Aligned by the mean electrostatic potential, HSE06's valence-band top lies 0.84 eV below r²SCAN's, and its conduction-band bottom 0.04 eV above r²SCAN's, whose gap is 5.66 eV with the supercell's settings. Unless it is said below, a deep level stays put while those edges move, so its depth changes by that edge's shift.", "With r²SCAN, VASP also relaxed the states that are stable or nearly so in a larger supercell, of 160 atoms whose images lie 12.6 Å apart, and corrected them likewise. That changed their energies by −0.22 eV at +3, −0.09 eV at +2, −0.01 eV at +1, −0.02 eV at 0 and −0.02 eV at −1. The results include those changes, while the structures and the relaxation that follows a capture are the first cell's. Any other charge takes the change of the nearest one that was repeated. Counting from the valence-band top, the first cell alone gave (+2/+1) at 0.84 eV; (+1/0) at 3.86 eV; (0/−1) at 4.56 eV. A still larger cell might move (+3/+2) by up to as much again, either way.", "At a charge of +1, it has 6 O at 2.10 Å, where Mg had 6 O at 2.10 Å. At a charge of 0, with one unpaired electron and 79% of the atoms' spin on one Rh, it has 6 O at 2.14 to 2.30 Å, where Mg had 6 O at 2.10 Å. At a charge of +2, with one unpaired electron and 66% of the atoms' spin on one Rh, it has 6 O at 2.01 to 2.07 Å, where Mg had 6 O at 2.10 Å. At a charge of +3, with two unpaired electrons and 57% of the atoms' spin on one Rh, it has 6 O at 1.98 to 2.02 Å, where Mg had 6 O at 2.10 Å. At a charge of −1, with two unpaired electrons and 81% of the atoms' spin on one Rh, it has 6 O at 2.29 Å, where Mg had 6 O at 2.10 Å.", "At a charge of 0 the defect can capture a hole from the valence-band top, which frees 3.86 eV. The atoms then move, by 1.4 amu^½ Å in mass-weighted distance, and give 1.50 eV to phonons, so the emission peaks at 2.36 eV. Of that relaxation, 0.49 eV is the correction for the cell's size, mostly for the ions' polarisation beyond it. The motion and its forces are only those within the cell. By the forces that set off that motion, the phonons' mean energy is 68 meV, and so the Huang–Rhys factor is 22. That makes the band 0.75 eV wide at half its height in the cold, and 0.81 eV at 300 K. The two states' parabolas cross 0.92 eV up, which is the classical barrier to capture without light. Any error in HSE06's gap passes into these energies. Stiff modes rule the phonons' mean energy, so the Huang–Rhys factor is a lower bound. This isn't the light of a transition within Rh's own d or f shells, which wasn't calculated. The hole is taken from its band's edge, though by this method it first traps itself in this crystal, by 0.33 eV, which would lower the zero-phonon line by as much. In our tests of an earlier version of this method in GaN, emission peaks were 0.15 to 0.9 eV too low, or 4 to 26% of its gap.", "Where Rh has a partly filled d or f shell, its levels are less sure, since r²SCAN misplaces such a shell. That near the valence-band top, and at so high a charge, (+3/+2) may not lie in the gap at all, given the error of the correction for the cell's size.", "With the Fermi level at the valence-band top, the formation energy is 20.86 eV at a charge of −3. By these runs that charge is never stable, and in a larger cell the defect may not keep it.", "O₂ is taken as no richer than at 1000 K and 1 bar, and all else is at 0 K. With the Fermi level less than 2.40 eV above the valence-band top, or less than 0.52 eV below the conduction-band bottom, its energy is below zero, so it would form until it had pushed the Fermi level back.", "The size correction reaches 2.6 eV in the first supercell, so the energy at a charge of +3 is less sure. The level (+3/+2) lies inside r²SCAN's own valence band, and would leave the gap if it moved with that edge to HSE06's. By this method, the last hole at a charge of +3 is bound hardly more deeply, if at all, than one that traps itself in the perfect crystal, which gains 0.33 eV with its self-interaction avoided. So it may belong or pass to the host, and that charge may not be stable. HSE06 often makes so wide a gap too narrow, by a few tenths of an eV or, in the widest, by over 2 eV, so levels may lie further from one edge or both than is given, and one just inside the true gap may be missed. The edges' error also passes into the formation energies of charged states, and of those with a shallow or localised carrier.", "The chemical potentials rest on energies at 0 K in r²SCAN, by our DFT code, of the elements, the host and any competing phases, each relaxed within its symmetry and searched for lower magnetic states in small cells. Those phases were picked from lists of known and predicted crystals by earlier calculations and learned potentials' estimates, so one may have been missed. Unmeasured cells that seem to be only the host with a little of the guest weren't counted."], "on HSE06": ["Our DFT code then relaxed the perfect cell and seven of the defect's structures in HSE06, on the same lattice. The perfect cell's atoms hardly moved. The valence-band top is the perfect cell's highest level, moved by HSE06's step from its k-point to the true top, and the gap of 6.5 eV is HSE06's by our DFT code.", "At each structure's end our DFT code searched for a lower electronic state, with the net spin free. The atoms were held in that search, so it can miss a state that is lower only once they have moved. For the states that count it found none more than 0.03 eV lower.", "With r²SCAN, VASP also relaxed the states that are stable or nearly so in a larger supercell, of 160 atoms whose images lie 12.6 Å apart, and corrected them likewise. That changed their energies by −0.22 eV at +3, −0.09 eV at +2, −0.01 eV at +1, −0.02 eV at 0 and −0.02 eV at −1. HSE06 wasn't run in that cell, and its energies at those charges are given the same changes. A still larger cell might move a level by up to as much again, either way. Any other charge takes the change of the nearest one that was repeated.", "As the Fermi level rises through the gap, the defect's charge goes from +2 to +1, then 0, then −1. (+2/+1) lies 0.66 eV above the valence-band top and 5.88 eV below the conduction-band bottom. (+1/0) lies 3.71 eV above the valence-band top and 2.83 eV below the conduction-band bottom. (0/−1) lies 4.46 eV above the valence-band top and 2.08 eV below the conduction-band bottom.", "Counting from the valence-band top, the study from r²SCAN's energies, in the same gap, has (+3/+2) at 0.10 eV; (+2/+1) at 0.92 eV; (+1/0) at 3.86 eV; (0/−1) at 4.56 eV.", "At a charge of +1, it has 6 O at 2.07 Å, where Mg had 6 O at 2.10 Å. At a charge of +2, with one unpaired electron and 68% of the atoms' spin on one Rh, it has 6 O at 1.98 to 2.05 Å, where Mg had 6 O at 2.10 Å. At a charge of 0, with one unpaired electron and 76% of the atoms' spin on one Rh, it has 6 O at 2.12 to 2.28 Å, where Mg had 6 O at 2.10 Å. At a charge of −1, with two unpaired electrons and 79% of the atoms' spin on one Rh, it has 6 O at 2.28 Å, where Mg had 6 O at 2.10 Å.", "The defect's own relaxation in HSE06 gained 0.13 eV at +3, 0.05 eV at +2, 0.05 eV at +1, 0.03 eV at 0, 0.01 eV at −1, 0.01 eV at −2 and 0.01 eV at −3.", "At a charge of 0 the defect can capture a hole from the valence-band top, which frees 3.71 eV. The atoms then move, by 1.5 amu^½ Å in mass-weighted distance, and give 1.54 eV to phonons, so the emission peaks at 2.16 eV. Of that relaxation, 0.50 eV is the correction for the cell's size, mostly for the ions' polarisation beyond it. The motion and its forces are only those within the cell. By the forces that set off that motion, the phonons' mean energy is 69 meV, and so the Huang–Rhys factor is 22. That makes the band 0.77 eV wide at half its height in the cold, and 0.82 eV at 300 K. The two states' parabolas cross 0.76 eV up, which is the classical barrier to capture without light. Any error in HSE06's gap passes into these energies. Stiff modes rule the phonons' mean energy, so the Huang–Rhys factor is a lower bound. This isn't the light of a transition within Rh's own d or f shells, which wasn't calculated. This hybrid's light, as it's calculated here, wasn't checked against measurement.", "Where Rh has a partly filled d or f shell, its levels are less sure, since its starting structures and spins come from semilocal functionals, and a hybrid too can misplace such a shell.", "HSE06 often makes so wide a gap too narrow, by a few tenths of an eV or, in the widest, by over 2 eV, so levels may lie further from one edge or both than is given, and one just inside the true gap may be missed."], "on DD-RSH-CAM": ["Our DFT code then relaxed the perfect cell and seven of the defect's structures in DD-RSH-CAM, on the same lattice. The perfect cell's atoms hardly moved. The valence-band top is the perfect cell's highest level, moved by DD-RSH-CAM's step from its k-point to the true top, and the gap of 8.5 eV is DD-RSH-CAM's by our DFT code. DD-RSH-CAM's share of exact exchange falls from 100% at short range to 33% at long range, which is the inverse of the crystal's electronic permittivity, and is half way between at 0.3 Å.", "At each structure's end our DFT code searched for a lower electronic state, with the net spin free. The atoms were held in that search, so it can miss a state that is lower only once they have moved. For the states that count it found none more than 0.03 eV lower.", "With r²SCAN, VASP also relaxed the states that are stable or nearly so in a larger supercell, of 160 atoms whose images lie 12.6 Å apart, and corrected them likewise. That changed their energies by −0.22 eV at +3, −0.09 eV at +2, −0.01 eV at +1, −0.02 eV at 0 and −0.02 eV at −1. DD-RSH-CAM wasn't run in that cell, and its energies at those charges are given the same changes. A still larger cell might move a level by up to as much again, either way. Any other charge takes the change of the nearest one that was repeated.", "As the Fermi level rises through the gap, the defect's charge goes from +3 to +2, then +1, then 0, then −1. (+3/+2) lies 0.49 eV above the valence-band top and 8.04 eV below the conduction-band bottom. (+2/+1) lies 1.71 eV above the valence-band top and 6.82 eV below the conduction-band bottom. (+1/0) lies 4.80 eV above the valence-band top and 3.72 eV below the conduction-band bottom. (0/−1) lies 5.57 eV above the valence-band top and 2.96 eV below the conduction-band bottom.", "Counting from the valence-band top, the study from r²SCAN's energies, in HSE06's gap of 6.5 eV, has (+3/+2) at 0.10 eV; (+2/+1) at 0.92 eV; (+1/0) at 3.86 eV; (0/−1) at 4.56 eV. That puts (+3/+2) 6.44 eV, (+2/+1) 5.62 eV, (+1/0) 2.68 eV and (0/−1) 1.98 eV below HSE06's conduction-band bottom.", "At a charge of +1, it has 6 O at 2.06 Å, where Mg had 6 O at 2.10 Å. At a charge of +2, with one unpaired electron and 74% of the atoms' spin on one Rh, it has 6 O at 1.97 to 2.03 Å, where Mg had 6 O at 2.10 Å. At a charge of 0, with one unpaired electron and 80% of the atoms' spin on one Rh, it has 6 O at 2.11 to 2.28 Å, where Mg had 6 O at 2.10 Å. At a charge of +3, with two unpaired electrons and 70% of the atoms' spin on one Rh, it has 6 O at 1.88 to 1.97 Å, where Mg had 6 O at 2.10 Å. At a charge of −1, with two unpaired electrons and 83% of the atoms' spin on one Rh, it has 6 O at 2.28 Å, where Mg had 6 O at 2.10 Å.", "The defect's own relaxation in DD-RSH-CAM gained 0.35 eV at +3, 0.14 eV at +2, 0.09 eV at +1, 0.04 eV at 0, 0.01 eV at −1, 0.02 eV at −2 and 0.03 eV at −3.", "At a charge of 0 the defect can capture a hole from the valence-band top, which frees 4.80 eV. The atoms then move, by 1.5 amu^½ Å in mass-weighted distance, and give 1.71 eV to phonons, so the emission peaks at 3.09 eV. Of that relaxation, 0.52 eV is the correction for the cell's size, mostly for the ions' polarisation beyond it. The motion and its forces are only those within the cell. By the forces that set off that motion, the phonons' mean energy is 71 meV, and so the Huang–Rhys factor is 24. That makes the band 0.82 eV wide at half its height in the cold, and 0.87 eV at 300 K. The two states' parabolas cross 1.4 eV up, which is the classical barrier to capture without light. Any error in DD-RSH-CAM's gap passes into these energies. Stiff modes rule the phonons' mean energy, so the Huang–Rhys factor is a lower bound. This isn't the light of a transition within Rh's own d or f shells, which wasn't calculated. This hybrid's light, as it's calculated here, wasn't checked against measurement.", "Where Rh has a partly filled d or f shell, its levels are less sure, since its starting structures and spins come from semilocal functionals, and a hybrid too can misplace such a shell.", "In the study in r²SCAN, the last hole at a charge of +3 is bound hardly more deeply, if at all, than one that traps itself in the perfect crystal, which gains 0.33 eV with its self-interaction avoided. So it may belong or pass to the host, and that charge may not be stable. In our tests on oxides of Zn, Cd or main-group metals, DD-RSH-CAM's gap was usually wider than the measured one, in nine of them by 0.7 eV on average. So this gap may be too wide, and levels may lie nearer one edge or both than is given."]}, "run_times": ["HSE06 single point, with a search for lower states, in our DFT code, 2 runs (78 atoms): 170 to 242 s each on 8 vCPUs (AMD EPYC, Intel Xeon).", "HSE06 relaxation, with a search for lower states, in our DFT code, 8 runs (78 atoms): 87 to 2,247 s each on 8 vCPUs (AMD EPYC, Intel Xeon).", "HSE06 band edges of the host in our DFT code (2 atoms): 5 s on 16 vCPUs (AMD EPYC).", "DD-RSH-CAM single point, with a search for lower states, in our DFT code, 2 runs (78 atoms): 226 to 275 s each on 8 vCPUs (AMD EPYC, Intel Xeon).", "DD-RSH-CAM relaxation, with a search for lower states, in our DFT code, 8 runs (78 atoms): 150 to 5,645 s each on 8 vCPUs (AMD EPYC, Intel Xeon).", "DD-RSH-CAM band edges of the host in our DFT code (2 atoms): 6 s on 16 vCPUs (AMD EPYC).", "HSE06 single point of a reference in our DFT code, 2 runs (1 to 2 atoms): 18 to 24 s each on 8 vCPUs (AMD EPYC).", "r²SCAN single point, with a search for lower states, in our DFT code, 6 runs (78 atoms): 38 to 314 s each on 8 vCPUs (AMD EPYC, Intel Xeon).", "r²SCAN single point of a reference in our DFT code, 2 runs (1 to 2 atoms): 3 to 4 s each on 8 vCPUs (AMD EPYC).", "G₀W₀ of the host in our DFT code (2 atoms): 4 s on 32 vCPUs (AMD EPYC).", "G₀W₀ of a doped supercell in our DFT code (78 atoms): 31 s on 16 vCPUs (AMD EPYC)."]}